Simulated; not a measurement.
{"formula": "Cu2Al2Se3S", "space_group": "C2", "property": "quasiparticle band gap", "method": {"name": "G₀W₀ from r²SCAN with the DFT code's correction for the incomplete basis, without phonons or spin–orbit coupling, but for the values that name the coupling", "program": "The DFT code, with the basis correction from", "known_error": "In our tests on 40 compounds of Cu, G₀W₀ from r²SCAN with the basis correction and the self-energy's diagonal alone missed 26 measured band gaps by 0.3 eV on average (by 14% in the median) and by 0.8 at worst, and was too wide in 6 and too narrow in 20. It lay from 0.19 eV below to 0.78 eV above the 14 measured optical gaps, which excitons can lower, and differed from them by 7% in the median. Spin–orbit coupling was included in those tests."}, "notes": ["For the gap with spin–orbit coupling, each band edge is moved as the coupling moves it in r²SCAN.", "Excitons absorb light below this gap: by some tens of meV in a covalent semiconductor, by up to several tenths of an eV in an oxide, and by 1 to 4 eV where molecular ions or separate groups, such as NO₂⁻ or VO₄³⁻, hold them."], "structure": {"cell": {"a": 12.183, "b": 5.52, "c": 5.516, "beta": 116.53}, "sites": [["Cu", "4c", 0.1179, 0, 0.8519], ["Al", "4c", 0.1227, 0.4793, 0.3787], ["Se", "2a", 0, 0.7332, 0], ["Se", "4c", 0.2502, 0.7341, 0.7502], ["S", "2b", 0, 0.2471, 0.5]], "relaxed_in": "r²SCAN", "starting_structure": "a calculated one from the Open Quantum Materials Database"}, "values": {"band_gap_eV": 2.64, "gap_type": "direct", "valence_top_at": "Γ", "conduction_bottom_at": "Γ", "least_direct_gap_eV": 2.64, "numerical_error_eV": 0.25, "quasiparticle_weight_at_valence_top": 0.72, "quasiparticle_weight_at_conduction_bottom": 0.8, "gap_between_the_same_states_in_r²SCAN_eV": 1.67, "gap_between_the_same_states_with_bare_exchange_eV": 11.0, "band_gap_with_spin_orbit_eV": 2.63, "least_direct_gap_with_spin_orbit_eV": 2.63}, "ground_state": {"method": "r²SCAN", "program": "dft", "energy_above_hull_meV_per_atom": 4, "band_gap_eV": 1.67, "magnetic_order": "none"}, "notes_on_the_results": {"notes": ["On 48 k-points, with the screening and the empty bands cut off at 100 eV, G₀W₀'s gap is an unconverged 2.15 eV between the final edge states. Extrapolating the mesh, from 16 and 48 points, changes that by +0.03 eV. The DFT code's own correction for the incomplete basis, taken from two further runs on that finer mesh, one without it and one with it and with the program's own choice of bands and screening cutoff, changes it by +0.45 eV. The numerical error is about ±0.25 eV, mostly from the basis. The basis's share of that error isn't measured for this crystal, but is taken as 40% of the correction, and at least 0.25 eV.", "The compact d levels of Cu converge very slowly with the basis in GW, so where they form a band edge, the gap rests on the DFT code's correction for that basis, and may be off by a few tenths of an eV.", "Spin–orbit coupling changes r²SCAN's gap by under 0.02 eV.", "As is usual, this G₀W₀ takes only the self-energy's diagonal, and linearises the quasiparticle equation. The weights Z are from the runs without the basis correction.", "The DFT code gives the quasiparticle levels and their correction for the basis, and our own scripts extrapolate them in k-points and interpolate them onto a denser mesh of k-points."]}, "run_times": {"this_property": ["G₀W₀@r²SCAN quasiparticle energies with their ground state (8 atoms, 16 k-points, 426 bands, 100 eV screening cutoff): 25 s on 4 vCPUs (AMD EPYC).", "G₀W₀@r²SCAN quasiparticle energies with their ground state (8 atoms, 48 k-points, 426 bands, 100 eV screening cutoff): 26 s on 16 vCPUs (AMD EPYC).", "r²SCAN single point with band energies (8 atoms, 60 k-points, bands at 16 k-points): 13 s on 4 vCPUs (AMD EPYC).", "G₀W₀@r²SCAN quasiparticle energies without the basis correction, with their ground state (8 atoms, 48 k-points, 426 bands, 100 eV screening cutoff): 79 s on 4 vCPUs (Intel Xeon).", "G₀W₀@r²SCAN quasiparticle energies with the basis correction, with their ground state (8 atoms, 48 k-points, 274 bands, 100 eV screening cutoff): 68 s on 4 vCPUs (Intel Xeon).", "r²SCAN+SOC single point with band energies (8 atoms, 60 k-points, with a search for the band edges over many further k-points): 16 s on 16 vCPUs (AMD EPYC).", "Together these used 24 vCPU-minutes."]}}